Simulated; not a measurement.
{"step": "Ga–H + H on an anion → bare Ga + H₂, in a cell of charge +1", "site": "a dangling bond on Ga, backed by three As", "place": "0.8 Å into the In₀.₅Ga₀.₅As from interface 2, the lower (110) face of In₀.₅Ga₀.₅As under Al₂O₃", "stack": "Al₂O₃ on In₀.₅Ga₀.₅As(110)", "series": ["H that takes the H off one passivated site (at H118, a dangling bond on Ga, backed by three As) in a stack of Al₂O₃ on In₀.₅Ga₀.₅As(110), by that H", "the step X–H + H on an anion → bare X + H₂, in a cell of charge +1 (X is the site's own atom), at the dangling bonds in a stack of Al₂O₃ on In₀.₅Ga₀.₅As(110)"], "model": "The clean cell has 262 atoms and is 11.8 × 12.5 Å in the plane. It repeats 18 Å of In₀.₅Ga₀.₅As and 12 Å of amorphous Al₂O₃, with no vacuum. The cell is a periodic stack of 18 Å of In₀.₅Ga₀.₅As(110), at its own r²SCAN lattice in the plane, and 12 Å of amorphous Al₂O₃, of about 3.2 g/cm³. The alloy is ordered, with In and Ga in alternate (110) planes, and Ga in the outer ones. The channel's two faces have 8 Ga–O, 4 As–Al, 2 Ga–H and 2 As–H bonds. The film has just enough oxygen to close every shell. The learned potentials NEP89 and PET-MAD melted the film and cooled it over about 110 ps, with restraints that kept the faces' chosen bonds, the layers and a small dipole, and kept it from crystallising. It was chosen from several such quenches for a clean gap and a weak field in the channel, in r²SCAN. r²SCAN made and undid 12 defects in it, to let it settle, and relaxed its atoms and its period. A real interface has many local structures, and this is only one model. Its faces' As was allowed to bond to the film's metal but not to O, which sets a large dipole. Six As and two Ga atoms there are threefold. In HSE06 the film's bands, and probably its defects' levels with them, lie 1.5 eV lower against the channel than on a cation-terminated (001) face, and the barrier for electrons is 1.2 eV in place of 2.8. Measured barriers are nearer the latter.", "method": "Plane-wave PAW DFT in our DFT code, with waves that fade out about a cutoff of 510 eV and end at 561, the one k-point (¼, ¼, ¼) and 0.01 eV of Gaussian smearing. A model of springs sketched routes for this step, with its possible partners and the sides from which they meet. A learned potential followed those, and proposed 3 routes. The meta-GGA r²SCAN took a single point at each one's top, and relaxed the ends of the lowest 2, with all atoms free in a fixed lattice. It ran a climbing-image nudged elastic band of five inner images on 2 of them, and the one with about the lowest top is given, with a preference for the named bonds and for low ends. The screened hybrid HSE06 then relaxed that route's ends and band again. The values in the double range-separated hybrid HISS are single points on HSE06's structures. A charge's periodic images are removed by this study's own solution of Komsa and Pasquarello's model for layered dielectrics. A band edge is the bulk's in the same functional, lined up by the potential in its layer. Every functional's start, top and end were solved with a search for lower electronic states. This is one step at one site of one model, and another mechanism can be lower. The energies have no vibrations, tunnelling or temperature.", "known_errors": "Against 10 measured activation energies of H₂'s reaction with dangling bonds and of the H's loss, with zero-point terms, HSE06 was 0.35 eV off on average (16% of their size). That missed our marks, but beat predicting no change between like cases. The others' mean misses were: HISS 0.36 eV (17%), r²SCAN 0.39 eV (18%). At the Si and Ge of a channel, its barriers counted from H₂ in the gas were on average 0.33 eV too low (21%), and its energies to free an H atom 0.48 eV too high (18%). Some of the measured barriers count from H₂ dissolved in the oxide, which could move that first error by 0.1 eV (6%) either way. Those are all in Si, SiGe, SiC or SiO₂, and no other material's, passivant's or step's energy was checked. This stack's HSE06 barrier for holes from In₀.₅Ga₀.₅As into amorphous Al₂O₃, as a mean over its interfaces, is 1.04 eV (39%) over one laboratory's measurement. This stack's HSE06 barrier for electrons from the valence edge of In₀.₅Ga₀.₅As into amorphous Al₂O₃, as a mean over its interfaces, is 1.63 eV (48%) under the median of 2 laboratories' measurements. In 162 cases drawn at random, a wider search from another seed found a top over 0.1 eV lower in r²SCAN for 11, by up to 1.05 eV (65% of its barrier). In 124 cases, VASP's r²SCAN barrier on the same structures differed by 0.01 eV on average (0.9%). A site alone was relaxed once from the clean stack's structure, with no search for lower forms. ", "notes": ["In r²SCAN the program warned that an end may lie above its minimum, which would make the barrier from it too low.", "In r²SCAN the path dips at least 0.06 eV under its start on that side of the top, so the barrier from that dip is higher.", "In HSE06 and HISS the start has spin or a change of bonds elsewhere in the stack. Its energy then depends on this thin cell, so no barrier or reaction energy uses it.", "In HSE06, HISS and r²SCAN the top has spin or a change of bonds elsewhere in the stack. Its energy then depends on this thin cell, so no barrier or reaction energy uses it.", "In HSE06 and HISS the end has spin or a change of bonds elsewhere in the stack. Its energy then depends on this thin cell, so no barrier or reaction energy uses it."], "conventions": "The reaction energy is the end's less the start's. Each is this route's own local minimum, with the reactants or the products side by side, and their lowest form can lie well under it. Atoms keep their numbers in the clean stack, but for added ones and the site's own H, which follow those, and z runs across the layers. Each near atom is given in one periodic image, so a bond may cross the cell's edge. An IAO charge is an atom's charge in our DFT code's intrinsic atomic orbitals. This thin cell's gap is wider than the bulk's, so it can hold a carrier on atoms that it would leave in a thick layer.", "bonds_in_HSE06": {"broken": ["Ga5–H263", "O207–H264"], "formed": ["H263–H264"]}, "reaction_energy_eV": {"r²SCAN": -0.01}, "eV over the neutral dangling bond alone, H₂ in the gas and a hole at the valence edge of In₀.₅Ga₀.₅As": {"start": {"r²SCAN": -0.91}, "end": {"r²SCAN": -0.92}}, "paths": {"HSE06": {"distance_along_it_angstrom": [0.0, 0.98, 1.76, 2.91, 3.98, 4.73, 5.28], "uncorrected_energy_eV": [0.0, 0.09, 0.74, 0.19, 0.12, 0.09, 0.07], "lengths_angstrom": {"Ga5–H263": [1.59, 1.61, 1.87, 2.39, 2.72, 2.53, 2.63], "O207–H264": [0.97, 0.97, 1.32, 2.21, 2.66, 2.93, 3.15], "H263–H264": [2.58, 1.93, 0.97, 0.76, 0.75, 0.75, 0.75]}}, "r²SCAN": {"distance_along_it_angstrom": [0.0, 1.64, 3.06, 4.19, 5.71, 6.49, 7.56], "uncorrected_energy_eV": [0.0, -0.06, 0.57, 0.09, -0.03, 0.01, 0.01], "lengths_angstrom": {"Ga5–H263": [1.59, 1.59, 1.84, 2.37, 2.54, 2.6, 2.61], "O207–H264": [0.97, 0.97, 1.32, 2.18, 2.96, 3.06, 3.16], "H263–H264": [2.58, 2.49, 0.97, 0.76, 0.75, 0.75, 0.75]}}}, "hydrogen's_vibrations_in_r²SCAN": {"moving_atoms_with_all_others_held": ["H263", "H264"], "harmonic_modes_per_cm": {"start": [447, 540, 566, 967, 1780, 3513], "top": ["786i", 470, 822, 1179, 1339, 1596], "end": [107, 221, 342, 375, 540, 4237]}, "zero_point_energy_to_add_eV": {"barrier": {"H": -0.149, "D": -0.106}, "reverse_barrier": {"H": -0.026, "D": -0.018}, "reaction_energy": {"H": -0.123, "D": -0.087}}}, "electrons_in_HSE06": {"gap of In₀.₅Ga₀.₅As, eV": 0.52, "start": {"iao_charges": {"H263": -0.14, "H264": 0.42, "Ga5": 0.06, "O207": -0.77}}, "top": {"iao_charges": {"H263": -0.17, "H264": 0.26, "Ga5": 0.2, "O207": -0.85}}, "end": {"iao_charges": {"H263": -0.01, "H264": 0.05, "Ga5": 0.24, "O207": -0.94}}}, "ends_in_HSE06": {"start": [{"atom": "H263", "bonds_angstrom": {"Ga5": 1.59}}, {"atom": "H264", "bonds_angstrom": {"O207": 0.968}}, {"atom": "Ga5", "bonds_angstrom": {"H263": 1.59, "As17": 2.472, "As6": 2.529, "As1": 2.552}, "bond_angles_degrees": [103.2, 104.3, 108.2, 110.1, 114.5, 115.9]}, {"atom": "O207", "bonds_angstrom": {"H264": 0.968, "Al221": 1.806, "Al162": 1.886}, "bond_angles_degrees": [113.7, 118.2, 125.5]}], "end": [{"atom": "H263", "bonds_angstrom": {"H264": 0.753}}, {"atom": "H264", "bonds_angstrom": {"H263": 0.753}}, {"atom": "Ga5", "bonds_angstrom": {"As17": 2.433, "As6": 2.465, "As1": 2.467}, "bond_angles_degrees": [113.3, 122.6, 122.9]}, {"atom": "O207", "bonds_angstrom": {"Al221": 1.7, "Al162": 1.722}, "bond_angles_degrees": [122.8]}]}, "near_atoms_in_HSE06_angstrom": {"start": {"H264": [-0.15, -0.79, -0.24], "H263": [-0.19, 1.73, 0.34], "O207": [0.61, -1.29, -0.56], "Al221": [2.22, -0.47, -0.61], "Ga5": [-1.27, 1.84, 1.5], "O202": [0.57, 1.49, -2.36], "Al162": [0.14, -2.84, -1.53], "As1": [-2.72, -0.23, 1.14], "O261": [-1.8, 0.1, -2.72], "Al255": [-1.01, 1.73, -2.82], "Ga2": [-1.71, -2.3, 1.94], "O213": [2.96, 0.48, -1.98], "O116": [-1.46, -3.18, -1.13], "O229": [0.24, -2.06, -3.15], "As7": [3.44, -0.11, 1.44], "O119": [3.16, -1.85, -1.22], "As17": [0.08, 1.87, 3.57], "Al128": [2.04, 1.45, -3.18], "O233": [-1.89, 3.07, -2.01], "Al251": [-1.11, -1.08, -3.92], "O228": [1.51, -4.0, -1.13], "As6": [-2.71, 3.89, 1.16], "Al143": [3.15, -3.52, -1.74], "As12": [2.99, 4.01, 1.14], "Al257": [-1.06, 4.68, -1.92], "In15": [-4.08, 3.91, 3.41]}, "top, those over 0.1 Å from the start": {"H264": [0.0, 0.0, 0.0], "H263": [-0.25, 0.88, 0.35], "O207": [0.6, -1.07, -0.48], "Ga5": [-1.4, 1.55, 1.65], "O202": [0.57, 1.61, -2.34], "Al162": [0.13, -2.56, -1.37], "As1": [-2.89, -0.39, 1.22], "Ga2": [-1.72, -2.42, 1.92], "As17": [0.14, 1.77, 3.55], "O228": [1.44, -3.9, -1.13], "As6": [-2.62, 3.73, 1.12]}, "end, those over 0.1 Å from the start": {"H264": [0.51, 1.78, -0.1], "H263": [0.69, 1.87, 0.62], "O207": [0.62, -1.34, -0.43], "Al221": [2.15, -0.62, -0.58], "Ga5": [-1.57, 1.91, 1.94], "Al162": [0.13, -2.7, -1.38], "Ga2": [-1.57, -2.21, 1.9], "O213": [2.89, 0.39, -1.95], "O116": [-1.45, -3.31, -1.18], "O119": [3.25, -1.93, -1.17], "As17": [0.18, 1.89, 3.63]}}, "other_routes_in_r²SCAN": ["Its top lies 0.01 eV under the given one's."], "run_times": ["r²SCAN relaxation in our DFT code (262 atoms): 150 s on 16 vCPUs (AMD EPYC).", "r²SCAN single point with a search for lower states in our DFT code, 5 runs (261 to 263 atoms): 126 to 368 s each on 32 vCPUs (AMD EPYC, Intel Xeon).", "sketches of the reaction's routes from a model of springs: 5 s on 2 vCPUs (AMD EPYC).", "searches for saddles and their ends with a learned potential, and not DFT (263 atoms): 16 s on one shared H100.", "r²SCAN single point in our DFT code, 3 runs (263 atoms): 73 to 131 s each on 16 vCPUs (AMD EPYC, AMD EPYC 9755).", "r²SCAN relaxation of a reaction's end in our DFT code, 4 runs (263 atoms): 220 to 373 s each on 16 vCPUs (AMD EPYC, Intel Xeon).", "r²SCAN elastic band in our DFT code, 2 runs (263 atoms): 636 to 1,680 s each on 32 vCPUs (AMD EPYC, Intel Xeon).", "r²SCAN relaxation of a reaction's end in our DFT code (261 atoms): 199 s on 32 vCPUs (AMD EPYC).", "HSE06 relaxation in our DFT code (262 atoms): 30 s on one H200.", "HSE06 single point with a search for lower states in our DFT code (262 atoms): 59 s on one H200.", "HSE06 relaxation of a reaction's end in our DFT code, 2 runs (263 atoms): 345 to 654 s each on 32 vCPUs (AMD EPYC, Intel Xeon).", "HSE06 elastic band in our DFT code (263 atoms): 168 s on one H100.", "HSE06 single point with a search for lower states in our DFT code, 4 runs (261 to 263 atoms): 53 to 56 s each on one H100.", "HSE06 relaxation of a reaction's end in our DFT code (261 atoms): 38 s on one H100.", "HISS single point with a search for lower states in our DFT code, 5 runs (261 to 263 atoms): 70 to 85 s each on one H100.", "r²SCAN displacements of hydrogen in our DFT code, 3 runs (263 atoms): 479 to 877 s each on 16 vCPUs (AMD EPYC, Intel Xeon 6975P-C)."]}